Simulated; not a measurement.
{"material": "bilayer LiReO₂F₄", "family": "bilayers of layered halides, oxides and other crystals", "design": {"layer": "LiReO2F4"}, "joint": "bilayer LiReO₂F₄", "method": "Two layers in vacuum, at 0 K, with their atoms and lattice relaxed in r²SCAN+rVV10 (PAW, 500 eV, and 700 eV for the lattice). They are also pressed up to 1.2 Å closer and relaxed again, and the lower minimum is kept. Stiffnesses are those between the layers' centres of mass, with each plane of atoms free to move as a whole, and that for shear is the mean of two directions. The parted layers keep the joint's lattice. Where a crystal has two unlike gaps that alternate, only one is calculated. Band gaps are found on a k-mesh, where any spin–orbit shift is r²SCAN's, and any shift to HSE06 is interpolated from a mesh that may be coarser. Energies and forces have no spin–orbit coupling or dipole correction. No other stacking, magnetic order or charge-density wave is sought.", "check_against_measurements": {"summary": "The gap was compared with those of 43 bulk crystals (Crystallography Open Database), 36 of them with halogens outermost. On the 40 that gave a value it was 0.02 Å too wide on average, and 0.11 Å off in a change between two of them, against 1.0 Å for predicting none. Only three had gaps under 2 Å, which came out about 0.16 Å too narrow, and without them the error is 0.09 Å against 0.46. All but one had at most 8 atoms in a layer's cell, as only half of the list does. The comparison leaves out hydroxides, which are unchecked, and five layers with pnictogens outermost that had been compared earlier, one of which was 1.1 Å wider than its bulk crystal. The stiffnesses were compared with 13 crystals' each, nearly all from a bulk crystal's elastic constants or vibrations, which needn't be a bilayer's. A change in the shear stiffness was off by a factor of 2.3, against 2.7 for predicting none, and one in the normal stiffness by a factor of 2.6, which is no better than predicting none. Without that same pnictogen the factors are 1.5 and 1.9. The work of separation is unchecked.", "properties": {"gap between the layers": {"bar": "met", "least_change_taken_as_resolved": "0.35 Å"}}, "failed": {"normal stiffness": "an error in a change of 0.96 in the logarithm, against a bar of 0.25 and 0.88 for predicting no change"}}, "start": "The layers began as they lie in a measured crystal, of space group 113 (the Crystallography Open Database's entry 4321982; Inorganic Chemistry, 1999). Their gap began at 1.85 Å. Once relaxed, they were pressed 1.2 Å closer and relaxed again, which led to the same energy, within 0.002 J/m².", "spins": "The calculation has no spin polarisation, since parallel spins didn't lower the energy of one layer, as it began, by over 5 meV a cell.", "k_mesh": [12, 12], "values": {"normal_stiffness_GPa_per_nm": 69.2, "breathing_mode_per_cm": 28.6, "breathing_mode_share_of_rigid_motion": 0.97, "shear_stiffness_GPa_per_nm": 38.2, "shear_modes_per_cm": [21.0, 21.0], "gap_between_outermost_nuclei_angstrom": 1.799, "nearest_atoms": "O–O", "nearest_distance_angstrom": 2.97, "work_of_separation_J_per_m2": 0.297, "rigid_pull_angstrom_and_J_per_m2": [[-0.3595, 0.0832], [-0.1795, 0.0167], [0.0005, 0.0], [0.1805, 0.0111], [0.3605, 0.0362], [0.5405, 0.0667], [0.7205, 0.0978], [0.9005, 0.1267], [1.0805, 0.1521]], "one_layer_as_it_lies_in_the_joint": {"method": "HSE06 plus r²SCAN's spin–orbit shift", "band_gap_eV": 4.93}, "bilayer": {"method": "HSE06 plus r²SCAN's spin–orbit shift", "band_gap_eV": 4.9}}, "structure_before_relaxing": {"lattice_angstrom": [[4.727, 0.0, 0.0], [0.0, 4.727, 0.0], [0.0, 0.0, 30.24]], "symbols": ["Li", "F", "Re", "F", "F", "F", "F", "Re", "F", "Li", "O", "O", "O", "F", "O", "F", "Li", "F", "Re", "F", "F", "F", "F", "Re", "F", "Li", "O", "O", "O", "F", "O", "F"], "positions_angstrom": [[0.0, 2.364, 11.437], [0.875, 3.238, 9.814], [2.364, 0.0, 13.12], [3.669, 1.305, 12.842], [3.238, 3.852, 11.546], [1.058, 3.422, 12.842], [1.489, 0.875, 11.546], [0.0, 2.364, 8.24], [3.852, 1.489, 9.814], [2.364, 0.0, 9.923], [1.453, 0.91, 14.196], [3.274, 3.817, 14.196], [3.817, 1.453, 7.164], [3.422, 3.669, 8.518], [0.91, 3.274, 7.164], [1.305, 1.058, 8.518], [0.0, 2.364, 20.317], [0.875, 3.238, 18.694], [2.364, 0.0, 22.0], [3.669, 1.305, 21.722], [3.238, 3.852, 20.426], [1.058, 3.422, 21.722], [1.489, 0.875, 20.426], [0.0, 2.364, 17.12], [3.852, 1.489, 18.694], [2.364, 0.0, 18.803], [1.453, 0.91, 23.076], [3.274, 3.817, 23.076], [3.817, 1.453, 16.044], [3.422, 3.669, 17.398], [0.91, 3.274, 16.044], [1.305, 1.058, 17.398]], "layer": [0, 0, 0, 0, 0, 0, 0, 0, 0, 0, 0, 0, 0, 0, 0, 0, 1, 1, 1, 1, 1, 1, 1, 1, 1, 1, 1, 1, 1, 1, 1, 1]}, "structure": {"lattice_angstrom": [[4.6402, 0.0, 0.0], [0.0, 4.6402, 0.0], [0.0, 0.0, 30.24]], "symbols": ["Li", "F", "Re", "F", "F", "F", "F", "Re", "F", "Li", "O", "O", "O", "F", "O", "F", "Li", "F", "Re", "F", "F", "F", "F", "Re", "F", "Li", "O", "O", "O", "F", "O", "F"], "positions_angstrom": [[0.0, 2.32, 11.431], [0.876, 3.196, 9.894], [2.32, 0.0, 13.172], [3.622, 1.302, 12.839], [3.195, 3.765, 11.569], [1.018, 3.338, 12.839], [1.445, 0.875, 11.569], [0.0, 2.32, 8.29], [3.765, 1.445, 9.894], [2.32, 0.0, 10.034], [1.391, 0.929, 14.22], [3.249, 3.711, 14.22], [3.713, 1.393, 7.239], [3.338, 3.622, 8.626], [0.927, 3.247, 7.239], [1.302, 1.018, 8.626], [0.0, 2.32, 20.206], [0.875, 3.195, 18.67], [2.32, 0.0, 21.949], [3.622, 1.302, 21.613], [3.196, 3.765, 20.346], [1.018, 3.338, 21.613], [1.445, 0.876, 20.346], [0.0, 2.32, 17.068], [3.765, 1.445, 18.67], [2.32, 0.0, 18.809], [1.393, 0.927, 23.001], [3.247, 3.713, 23.001], [3.711, 1.391, 16.019], [3.338, 3.622, 17.401], [0.929, 3.249, 16.019], [1.302, 1.018, 17.401]], "layer": [0, 0, 0, 0, 0, 0, 0, 0, 0, 0, 0, 0, 0, 0, 0, 0, 1, 1, 1, 1, 1, 1, 1, 1, 1, 1, 1, 1, 1, 1, 1, 1]}, "run_times": ["r²SCAN+rVV10 single points, 2 runs (16 atoms): 12 to 40 s each on 16 vCPUs (AMD EPYC).", "r²SCAN+rVV10 relaxation of the lattice in the DFT code, 2 runs (32 atoms): 385 to 884 s each on 16 vCPUs (AMD EPYC, Intel Xeon).", "r²SCAN+rVV10 relaxation, 3 runs (16 to 32 atoms): 50 to 77 s each on 16 vCPUs (AMD EPYC).", "r²SCAN+rVV10 single points, 22 runs (32 atoms): 91 to 703 s each on 16 vCPUs (AMD EPYC, Intel Xeon).", "r²SCAN+rVV10 band edges, 4 runs (16 to 32 atoms): 9 to 54 s each on 16 vCPUs (AMD EPYC, Intel Xeon).", "r²SCAN spin–orbit band edges, 2 runs (16 to 32 atoms): 53 to 128 s each on 60 vCPUs (AMD EPYC).", "HSE06 band edges, 2 runs (16 to 32 atoms): 87 to 360 s each on 16 vCPUs (AMD EPYC)."]}